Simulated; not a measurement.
{"formula": "BaAlSbSe4", "space_group": "P2_1/m", "property": "band gap under pressure", "method": {"name": "r²SCAN+rVV10, from cells of slightly less and more volume with the shape and atoms relaxed, at 0 K", "program": "dft", "known_error": "In our tests of r²SCAN on nine mostly stiff crystals without moments, the gap's dE/d ln V was on average 1.0 eV from the measured one and its dE/dP 7 meV per GPa, though a soft crystal's error per GPa can be many times that."}, "notes": ["The slopes leave out spin–orbit coupling, which can change them.", "The remaining notes are on the crystal's structure and ground state.", "The gap in r²SCAN+rVV10 is typically 20 to 30% too narrow, by our tests."], "caution": "Some of these results are doubtful; see the notes after them.", "structure": {"cell": {"a": 6.929, "b": 7.043, "c": 8.891, "beta": 107.9}, "sites": [["Ba", "2e", 0.2433, 0.25, 0.4501], ["Al", "2e", 0.7471, 0.25, 0.817], ["Sb", "2e", 0.281, 0.25, 0.011], ["Se", "2e", 0.8963, 0.25, 0.6174], ["Se", "2e", 0.9446, 0.25, 0.09], ["Se", "4f", 0.4884, 0.0078, 0.2257]], "relaxed_in": "r²SCAN+rVV10", "starting_structure": "a calculated one from the Alexandria database"}, "values": {"gap_slope_with_pressure_meV_per_GPa": -40.8, "gap_slope_with_log_volume_eV": 0.81, "least_direct_gap_slope_with_log_volume_eV": -0.48, "hydrostatic_bulk_modulus_GPa": 19.8}, "ground_state": {"method": "r²SCAN+rVV10", "program": "dft", "energy_above_hull_meV_per_atom": 97, "band_gap_eV": 1.93, "band_gap_with_spin_orbit_eV": 1.86, "magnetic_order": "none"}, "notes_on_the_results": {"notes": ["With 2% less and more volume (steps of 0.02 in ln V), and the shape and atoms relaxed, the pressure changes by +0.43 and −0.36 GPa, which is a bulk modulus of 19.8 GPa. Each 1% of volume changes a by 0.82%, b by 0.19% and c by −0.03%, and the angles too.", "The r²SCAN+rVV10 gap changes by −14 meV when squeezed and by +18 meV when stretched, so dE/d ln V is 0.81 eV and dE/dP is −40.8 meV per GPa.", "The least direct gap changes by +9 meV when squeezed and by −10 meV when stretched, so its dE/d ln V is −0.48 eV and its dE/dP is 24.3 meV per GPa.", "A slope of under 1 eV in the volume is within the method's error, so even its sign is unsure."]}, "run_times": {"this_property": ["r²SCAN+rVV10 relaxation in a fixed cell, 9 runs (14 atoms, 96 k-points): from 15 s (3 steps) to 36 s (4 steps) on 16 vCPUs, summing to 3.4 min.", "r²SCAN+rVV10 single point with band energies, 3 runs (14 atoms, 24 k-points): from 8 s (bands at 39 k-points) to 18 s (bands at 37 k-points) on 16 vCPUs, summing to 36 s.", "Together these used 64 vCPU-minutes."]}}